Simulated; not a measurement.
{"material": "amorphous SiO₂/largely crystalline HfO₂ with an oxide layer of 75% Pb and 25% V", "family": "dipole layers between amorphous silica and largely crystalline hafnia", "design": {"dopant": "Pb", "codopant": "V", "share": 25}, "added_cations_1e14_per_cm2": {"Pb": 5.44, "V": 1.81}, "method": "Learned potentials made this structure. NEP89 quenched the two films, and PET-MAD relaxed them, and then, with every mass set to 25 u, melted the middle of the stack at 5000 K, held it at 3200 K for 4.5 ps, cooled it to 1400 K in 9 ps and then to 100 K, and relaxed it. r²SCAN at 500 eV (PAW, Γ point, dipole correction) then relaxed it for up to 12 steps, towards 0.12 eV/Å. Atoms tagged 0 stayed where the potentials put them, and those tagged 2 moved as one body. The undoped stacks' and crystalline oxides' values were calculated beforehand in the DFT code, with the same PAW files. A threshold shift is the vacuum step of a blank, which is the same stack with a layer of HfO₂, less this stack's.", "check_against_measurements": "This method missed its check: for six elements, differences between mean shifts were 0.32 V off, where 0.25 was allowed and predicting no change gives 0.44. That supports a large change's direction, and not its size. The other quantities are unchecked. No measured shift was compared for Pb. No measured shift was compared for V.", "limits": "There is no silicon channel, gate metal or fixed charge, and the layer was put at the interface by hand. The potentials have no explicit long-range electrostatics. PET-MAD's energies favour large dipoles more than r²SCAN's do, so it probably exaggerates differences between layers. The slab's free faces can set its gap. The melt's height is fixed by an assumed volume for each oxide, which the added thickness mostly repeats.", "note": "This is one small glass. Its step scatters from glass to glass by 0.6 to 1.2 V, depending on the layer, so only the mean of many is a prediction. A state's shares are as the DFT code divides it among the atoms, and another division would give other shares.", "zero_of_the_shifts": "The blank only adds HfO₂ to HfO₂, which should shift nothing, yet its vacuum step lies 0.26 ± 0.05 V from that of the stack with no layer, for an unknown cause. So the zero of these shifts is unsure by about that much, and those from the blank were mostly more negative than the measured ones.", "threshold_shift_of_all_cells_V": {"mean": -0.784, "standard_error": 0.07, "cells": 127, "mean_from_the_stack_with_no_layer": -0.523}, "r2SCAN": {"vacuum_step_hafnia_less_silica_eV": -1.253, "slab_gap_eV": 2.328, "highest_filled_state_shares": {"O": 0.71, "Si": 0.03, "Hf": 0.0, "Pb": 0.25, "V": 0.01}, "lowest_empty_state_shares": {"O": 0.28, "Si": 0.0, "Hf": 0.02, "Pb": 0.02, "V": 0.68}, "threshold_shift_V": -0.164, "largest_force_left_eV_per_angstrom": 0.083, "dopants": {"Pb": {"effective_coordination_number": 3.36, "oxygen_bond_angstrom": 2.347, "share_of_its_oxygens_on_Si": 0.45, "share_of_its_oxygens_on_Hf": 0.45}, "V": {"effective_coordination_number": 4.08, "oxygen_bond_angstrom": 1.747, "share_of_its_oxygens_on_Si": 0.22, "share_of_its_oxygens_on_Hf": 0.56}}, "Si_O_Si_bridges": 44, "oxygens_on_one_Si": 8, "O_O_bonds": 0}, "structure_from_the_learned_potentials": {"cell_angstrom": [10.5, 10.5, 30.0], "elements": "O O O O O O Si O O O O O Si Si O O Si O O Si O O Si Si O O O Si O Si Si O O O O O Si O O O Si O O Si Si Si O Si Si Si Si Si O O Si Si O O O O O Si O O Si O O O O O O O Hf O Hf Hf O Hf Hf Hf O Hf O O O O O O O Hf Hf O Hf Hf O O O O Hf O O O Hf O O O O Hf O O O O O Hf O O O Hf Hf Hf O Hf O O O Hf Hf O O O O O O O O O O Hf Hf O O O Hf O Pb V Pb O O O V Pb O O Pb O O Pb O O O O Pb", "tags": "1101110100001111010000111111010101100110101000101111100111111001100000012111212122221221212121112122112121121112211121111222212211221222212111221111111111111111111", "positions_angstrom": [[6.745, 0.135, 10.881], [1.659, 7.226, 14.339], [5.738, 10.232, 6.409], [2.901, 3.132, 11.948], [2.84, 5.708, 12.576], [3.4, 10.428, 10.792], [6.43, 6.566, 7.637], [9.276, 5.429, 10.687], [1.25, 0.537, 7.522], [0.655, 1.933, 5.402], [3.642, 8.702, 6.847], [6.142, 5.999, 9.159], [2.74, 10.05, 12.239], [4.851, 6.339, 10.085], [10.037, 1.408, 9.238], [1.131, 10.351, 12.126], [0.728, 7.141, 8.038], [2.283, 1.922, 9.501], [9.621, 7.134, 5.492], [8.644, 1.46, 8.376], [10.139, 5.967, 7.796], [3.02, 0.403, 5.729], [2.759, 4.604, 11.389], [6.74, 9.371, 14.561], [6.931, 5.737, 13.539], [6.673, 8.265, 13.402], [9.467, 6.548, 14.441], [0.211, 6.122, 10.745], [0.461, 9.756, 5.296], [5.868, 6.89, 13.102], [0.999, 1.764, 8.559], [3.929, 5.03, 10.323], [2.16, 6.698, 7.386], [0.758, 7.211, 9.653], [4.964, 1.988, 10.072], [4.944, 6.432, 6.923], [1.363, 0.512, 5.906], [7.568, 2.3, 9.303], [7.071, 9.619, 18.631], [7.773, 0.113, 8.15], [3.66, 1.056, 9.695], [8.379, 9.39, 5.98], [5.614, 9.42, 15.713], [7.14, 9.61, 7.037], [4.124, 10.233, 6.787], [3.674, 7.267, 7.558], [7.968, 9.372, 15.642], [10.28, 2.947, 6.387], [0.134, 7.372, 13.664], [8.284, 5.362, 14.454], [10.372, 10.409, 13.144], [6.511, 1.704, 10.391], [9.036, 0.237, 12.23], [0.056, 8.493, 7.443], [9.87, 8.713, 5.99], [2.972, 7.111, 13.324], [10.459, 0.99, 14.29], [10.198, 8.919, 13.794], [1.272, 4.85, 10.741], [7.825, 5.131, 15.979], [6.813, 0.279, 13.7], [9.252, 5.818, 6.439], [8.962, 2.128, 6.925], [5.416, 6.835, 11.537], [7.481, 0.615, 12.278], [9.746, 4.379, 5.796], [3.961, 7.389, 9.153], [6.796, 8.162, 7.7], [7.65, 5.815, 6.845], [4.055, 0.388, 8.28], [0.745, 3.134, 7.702], [3.42, 0.342, 13.434], [5.167, 6.794, 23.173], [8.592, 4.365, 20.861], [5.056, 0.713, 19.316], [8.564, 5.828, 19.436], [5.166, 2.91, 24.647], [6.945, 8.467, 20.576], [3.416, 4.206, 24.277], [1.659, 0.736, 19.229], [1.667, 2.911, 24.649], [6.918, 9.457, 24.274], [10.417, 0.427, 22.888], [6.917, 2.956, 22.692], [8.239, 0.878, 17.179], [5.169, 8.162, 24.644], [5.166, 0.103, 24.699], [3.538, 4.832, 19.129], [3.415, 2.956, 22.692], [1.66, 5.67, 18.895], [3.417, 9.457, 24.274], [5.233, 9.619, 20.607], [6.914, 4.206, 24.276], [10.412, 3.316, 20.589], [3.362, 9.933, 18.861], [1.643, 4.376, 20.704], [3.417, 0.428, 22.885], [9.002, 4.033, 13.822], [8.665, 6.793, 23.174], [10.42, 8.207, 22.688], [1.666, 9.646, 20.692], [8.692, 1.831, 21.042], [10.417, 9.454, 24.276], [10.474, 9.932, 18.828], [3.418, 5.679, 22.887], [8.654, 9.63, 20.665], [1.64, 1.859, 20.994], [1.666, 6.792, 23.172], [10.353, 1.96, 19.086], [9.785, 7.391, 18.88], [6.898, 7.067, 19.132], [8.667, 8.162, 24.645], [8.666, 0.103, 24.704], [6.904, 3.186, 20.647], [3.478, 1.98, 19.18], [5.16, 7.103, 21.091], [10.418, 2.954, 22.694], [8.753, 0.69, 19.295], [10.448, 8.498, 20.479], [3.401, 3.352, 20.639], [4.253, 3.208, 16.65], [5.168, 1.543, 23.174], [3.418, 8.206, 22.69], [1.666, 5.352, 24.7], [5.166, 5.352, 24.701], [5.236, 5.848, 19.503], [1.667, 1.543, 23.176], [8.668, 2.912, 24.649], [4.475, 6.978, 14.008], [5.23, 4.378, 20.932], [8.663, 5.352, 24.703], [6.915, 5.679, 22.887], [1.668, 7.108, 20.662], [6.92, 8.207, 22.689], [1.666, 8.161, 24.643], [6.919, 0.431, 22.886], [1.668, 0.102, 24.702], [3.39, 8.496, 20.472], [10.416, 4.206, 24.278], [1.899, 1.348, 17.254], [6.854, 4.545, 18.896], [8.651, 7.063, 21.078], [8.669, 1.544, 23.177], [10.414, 5.679, 22.889], [9.494, 3.449, 11.643], [6.941, 10.239, 17.016], [10.21, 2.668, 15.559], [5.582, 0.764, 17.293], [0.316, 6.943, 12.143], [3.986, 7.377, 18.852], [2.595, 2.897, 16.697], [4.0, 2.42, 13.702], [5.164, 1.841, 21.068], [10.281, 4.814, 19.049], [6.655, 3.338, 16.822], [2.955, 8.43, 12.4], [2.075, 2.957, 15.066], [3.432, 8.477, 16.915], [1.731, 4.166, 17.442], [6.914, 1.766, 19.235], [7.126, 2.229, 11.876], [1.614, 7.186, 17.571], [10.283, 8.38, 16.927]]}, "structure_after_r2SCAN": {"cell_angstrom": [10.5, 10.5, 30.0], "elements": "O O O O O O Si O O O O O Si Si O O Si O O Si O O Si Si O O O Si O Si Si O O O O O Si O O O Si O O Si Si Si O Si Si Si Si Si O O Si Si O O O O O Si O O Si O O O O O O O Hf O Hf Hf O Hf Hf Hf O Hf O O O O O O O Hf Hf O Hf Hf O O O O Hf O O O Hf O O O O Hf O O O O O Hf O O O Hf Hf Hf O Hf O O O Hf Hf O O O O O O O O O O Hf Hf O O O Hf O Pb V Pb O O O V Pb O O Pb O O Pb O O O O Pb", "tags": "1101110100001111010000111111010101100110101000101111100111111001100000012111212122221221212121112122112121121112211121111222212211221222212111221111111111111111111", "positions_angstrom": [[6.756, 0.335, 10.847], [1.718, 7.483, 14.364], [5.738, 10.232, 6.409], [2.891, 3.275, 12.027], [2.904, 5.869, 12.7], [3.507, 10.609, 10.863], [6.43, 6.566, 7.637], [9.311, 5.697, 10.779], [1.25, 0.537, 7.522], [0.655, 1.933, 5.402], [3.642, 8.702, 6.847], [6.142, 5.999, 9.159], [2.716, 10.216, 12.233], [4.896, 6.433, 10.118], [10.035, 1.408, 9.24], [1.117, 10.538, 12.014], [0.728, 7.141, 8.038], [2.286, 1.956, 9.486], [9.621, 7.134, 5.492], [8.644, 1.46, 8.376], [10.139, 5.967, 7.796], [3.02, 0.403, 5.729], [2.787, 4.769, 11.514], [6.637, 9.796, 14.532], [6.997, 6.095, 13.481], [6.65, 8.622, 13.437], [9.514, 6.887, 14.408], [0.264, 6.348, 10.826], [0.461, 9.756, 5.296], [5.904, 7.218, 13.077], [0.999, 1.764, 8.559], [3.992, 5.142, 10.475], [2.16, 6.698, 7.386], [0.802, 7.309, 9.635], [4.967, 2.138, 9.951], [4.944, 6.432, 6.923], [1.363, 0.512, 5.906], [7.568, 2.39, 9.193], [7.009, 10.316, 18.487], [7.773, 0.113, 8.15], [3.691, 1.142, 9.662], [8.379, 9.39, 5.98], [5.494, 9.899, 15.668], [7.14, 9.61, 7.037], [4.124, 10.233, 6.787], [3.674, 7.267, 7.558], [7.844, 9.972, 15.622], [10.28, 2.947, 6.387], [0.216, 7.683, 13.682], [8.33, 5.725, 14.408], [10.416, 10.697, 13.1], [6.509, 1.883, 10.309], [9.002, 0.465, 12.291], [0.056, 8.493, 7.443], [9.87, 8.713, 5.99], [3.015, 7.323, 13.353], [10.607, 1.359, 14.155], [10.312, 9.244, 13.854], [1.299, 5.053, 10.886], [7.855, 5.565, 15.934], [6.673, 0.657, 13.609], [9.252, 5.818, 6.439], [8.962, 2.128, 6.925], [5.466, 7.094, 11.506], [7.46, 0.884, 12.228], [9.746, 4.379, 5.796], [3.961, 7.389, 9.153], [6.796, 8.162, 7.7], [7.65, 5.815, 6.845], [4.055, 0.388, 8.28], [0.745, 3.134, 7.702], [3.268, 0.473, 13.522], [4.844, 7.698, 23.051], [8.25, 5.232, 20.773], [4.673, 1.606, 19.183], [8.262, 6.641, 19.335], [4.844, 3.814, 24.524], [6.658, 9.311, 20.454], [3.094, 5.11, 24.154], [1.314, 1.59, 19.16], [1.344, 3.815, 24.526], [6.595, 10.361, 24.152], [10.094, 1.331, 22.766], [6.594, 3.86, 22.57], [7.919, 1.654, 17.014], [4.847, 9.066, 24.522], [4.844, 1.007, 24.576], [3.153, 5.811, 19.066], [3.092, 3.86, 22.569], [1.23, 6.513, 18.749], [3.094, 10.361, 24.152], [4.982, 10.513, 20.411], [6.592, 5.11, 24.154], [10.06, 4.147, 20.46], [3.01, 10.828, 18.787], [1.257, 5.26, 20.584], [3.094, 1.332, 22.762], [9.0, 4.371, 13.784], [8.342, 7.697, 23.052], [10.098, 9.111, 22.566], [1.35, 10.518, 20.612], [8.346, 2.698, 20.904], [10.094, 10.358, 24.153], [10.155, 10.741, 18.728], [3.095, 6.583, 22.765], [8.358, 10.493, 20.592], [1.3, 2.75, 20.89], [1.344, 7.696, 23.05], [10.016, 2.763, 18.965], [9.663, 8.095, 18.812], [6.627, 7.885, 19.021], [8.345, 9.066, 24.523], [8.344, 1.007, 24.581], [6.56, 4.034, 20.506], [3.109, 2.905, 19.069], [4.841, 7.985, 20.959], [10.095, 3.858, 22.572], [8.429, 1.499, 19.183], [10.16, 9.345, 20.381], [3.047, 4.288, 20.523], [4.001, 3.981, 16.684], [4.845, 2.447, 23.051], [3.095, 9.11, 22.567], [1.344, 6.256, 24.577], [4.844, 6.256, 24.579], [4.919, 6.725, 19.354], [1.344, 2.447, 23.054], [8.346, 3.816, 24.527], [4.531, 7.265, 14.0], [4.906, 5.264, 20.789], [8.34, 6.256, 24.58], [6.593, 6.583, 22.764], [1.406, 7.99, 20.548], [6.598, 9.111, 22.566], [1.344, 9.065, 24.521], [6.597, 1.335, 22.764], [1.345, 1.006, 24.579], [3.101, 9.354, 20.332], [10.093, 5.11, 24.156], [1.58, 2.138, 17.169], [6.539, 5.354, 18.764], [8.349, 7.935, 20.952], [8.346, 2.448, 23.055], [10.092, 6.583, 22.766], [9.499, 3.705, 11.652], [6.721, 10.898, 16.91], [10.092, 2.965, 15.511], [5.261, 1.305, 17.204], [0.394, 7.275, 12.149], [3.823, 8.352, 18.686], [2.346, 3.703, 16.658], [3.812, 2.566, 13.859], [4.832, 2.735, 20.938], [9.9, 5.536, 18.88], [6.438, 4.0, 16.743], [2.957, 8.599, 12.365], [1.91, 3.606, 15.008], [3.179, 9.424, 16.767], [1.444, 4.999, 17.316], [6.576, 2.566, 19.09], [7.13, 2.48, 11.759], [1.438, 8.024, 17.453], [10.086, 9.195, 16.824]]}, "run_times": ["melt and quench of 2 cells with the learned potential PET-MAD, 64 runs (163 atoms): 3,244 to 5,828 s each on 4 vCPUs (AMD EPYC, Intel Xeon).", "r²SCAN relaxation, 127 runs (163 atoms): 108 to 819 s each on 16 vCPUs (AMD EPYC, Intel Xeon).", "HSE06 single point, 4 runs (163 atoms): 756 to 891 s each on 16 vCPUs (AMD EPYC)."]}